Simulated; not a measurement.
{"formula": "TiTaO4", "space_group": "Cmm2", "property": "electric field gradients and quadrupole couplings", "method": {"name": "r²SCAN+U (U = 1.4 eV on Ti)", "program": "dft", "known_error": "In our tests on 74 crystals, none a known magnet or with a U, 83 quadrupole couplings lay typically 10% from the measured ones, but small ones can be far off, and in four salts with nearly degenerate d orbitals Fe's Mössbauer splittings were mostly 1.6 to 3 times too large."}, "notes": ["The gradients are for atoms at rest. Vzz is the tensor's principal value of largest size. A coupling is the size of eQVzz/h, for the isotope's tabulated quadrupole moment Q (Stone, IAEA, INDC(NDS)-0833, 2021). A site's number counts its element's sites in the structure's order.", "Spin–orbit coupling is left out, which can move the gradients at and beside Ta. In our tests it moved some heavy elements' by next to nothing, and Bi's in Bi₂Se₃ by over half.", "The remaining notes are on the crystal's structure and ground state.", "r²SCAN+U can choose the wrong magnetic order, or give one to a crystal that really has none.", "A U can give moments to a compound with one d electron that really has none, as it does the metal SrVO₃, and VO₂, whose ions really pair."], "caution": "Some of these results are doubtful; see the notes after them.", "values": {"sites": {"Ti1": {"Vzz_1e21_V_per_m2": 8.94, "asymmetry": 0.45, "Vzz_axis": "along a", "isotope": "49Ti", "quadrupole_coupling_size_MHz": 53.4, "highest_NQR_line_MHz": 11.2}, "Ti2": {"Vzz_1e21_V_per_m2": 4.68, "asymmetry": 0.1, "Vzz_axis": "along b (towards a neighbouring O)", "isotope": "49Ti", "quadrupole_coupling_size_MHz": 28.0, "highest_NQR_line_MHz": 5.99}, "Ti3": {"Vzz_1e21_V_per_m2": 3.71, "asymmetry": 0.17, "Vzz_axis": "along a (towards a neighbouring O)", "isotope": "49Ti", "quadrupole_coupling_size_MHz": 22.2, "highest_NQR_line_MHz": 4.74}, "Ta1": {"Vzz_1e21_V_per_m2": -9.97, "asymmetry": 0.01, "isotope": "181Ta", "quadrupole_coupling_size_MHz": 764, "highest_NQR_line_MHz": 164}, "Ta2": {"Vzz_1e21_V_per_m2": -18.0, "asymmetry": 0.76, "isotope": "181Ta", "quadrupole_coupling_size_MHz": 1376, "highest_NQR_line_MHz": 277}, "Ta3": {"Vzz_1e21_V_per_m2": -10.0, "asymmetry": 0.63, "isotope": "181Ta", "quadrupole_coupling_size_MHz": 770, "highest_NQR_line_MHz": 158}, "O1": {"Vzz_1e21_V_per_m2": -3.02, "asymmetry": 0.63, "isotope": "17O", "quadrupole_coupling_size_MHz": 1.87, "highest_NQR_line_MHz": 0.526}, "O2": {"Vzz_1e21_V_per_m2": 1.9, "asymmetry": 0.67, "isotope": "17O", "quadrupole_coupling_size_MHz": 1.17, "highest_NQR_line_MHz": 0.328}, "O3": {"Vzz_1e21_V_per_m2": -2.33, "asymmetry": 0.86, "isotope": "17O", "quadrupole_coupling_size_MHz": 1.44, "highest_NQR_line_MHz": 0.39}, "O4": {"Vzz_1e21_V_per_m2": -2.44, "asymmetry": 0.99, "isotope": "17O", "quadrupole_coupling_size_MHz": 1.51, "highest_NQR_line_MHz": 0.4}, "O5": {"Vzz_1e21_V_per_m2": -3.03, "asymmetry": 0.76, "isotope": "17O", "quadrupole_coupling_size_MHz": 1.87, "highest_NQR_line_MHz": 0.515}, "O6": {"Vzz_1e21_V_per_m2": -2.36, "asymmetry": 0.96, "isotope": "17O", "quadrupole_coupling_size_MHz": 1.46, "highest_NQR_line_MHz": 0.389}}}, "structure": {"cell": {"a": 6.649, "b": 6.706, "c": 9.225}, "sites": [["Ti", "2a", 0, 0, 0], ["Ti", "2a", 0, 0, 0.3238], ["Ti", "2b", 0, 0.5, 0.4941], ["Ta", "2a", 0, 0, 0.6552], ["Ta", "2b", 0, 0.5, 0.1708], ["Ta", "2b", 0, 0.5, 0.8311], ["O", "4d", 0.1999, 0, 0.8224], ["O", "4d", 0.2003, 0, 0.5033], ["O", "4d", 0.2051, 0, 0.1549], ["O", "4e", 0, 0.2991, 0.3221], ["O", "4e", 0, 0.2977, 0.6703], ["O", "4e", 0, 0.3103, 0.9923]], "relaxed_in": "r²SCAN+U (U = 1.4 eV on Ti)", "starting_structure": "a guess, made by putting other elements into another crystal's structure, and relaxing or resizing it with learned potentials"}, "ground_state": {"method": "r²SCAN+U", "program": "dft", "energy_above_hull_meV_per_atom": 9, "magnetic_order": "antiferromagnetic", "kind_of_order_is_decided_in_this_method": false}, "notes_on_the_results": {"notes": ["The gradients are those of the magnetic state, whose order, uneven filling of the orbitals or slight distortion can give a site a gradient or an asymmetry that the structure's symmetry forbids. Where it makes a site's atoms differ, the largest is given. Vzz runs from −2.44 to +2.42 at O4. An NQR line leaves out the hyperfine field of that order, which would split it.", "Where the asymmetry is near 1, Vzz's sign and axis say little.", "The remaining notes are on the crystal's structure and ground state.", "The crystal lies 9 meV per atom above another structure of this formula, one from the Materials Project in space group I4_1md.", "The magnetic order is undecided, since the lowest states are too close to rank with confidence.", "The gap depends on the order: in r²SCAN+U and on the same k-points, another state, with a net moment of 1.0 μB per formula unit, has a gap that is 0.29 eV narrower.", "The electrons with a U may settle in several states, and this is the lowest that a search found in this cell."]}, "run_times": {"this_property": ["r²SCAN+U single point with electric field gradients (36 atoms, 128 k-points, spin-polarised): 2.1 min on 16 vCPUs (AMD EPYC)."]}}